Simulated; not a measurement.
{"formula": "BaCaTe2", "space_group": "I4_1/amd", "property": "electric field gradients and quadrupole couplings", "method": {"name": "r²SCAN+rVV10", "program": "dft", "known_error": "In our tests on 74 crystals, 83 quadrupole couplings of various elements lay typically 10% from the measured ones, and within 25% four times in five, though small ones can be far off."}, "notes": ["The gradients are for atoms at rest. Vzz is the tensor's principal value of largest size. A coupling is the size of eQVzz/h, for the isotope's tabulated quadrupole moment Q (Stone, IAEA, INDC(NDS)-0833, 2021).", "Spin–orbit coupling is left out, which can move the gradients at and beside Te. In our tests it moved some heavy elements' by next to nothing, and Bi's in Bi₂Se₃ by over half.", "The remaining notes are on the crystal's structure and ground state.", "The gap in r²SCAN+rVV10 is typically 20 to 30% too narrow, by our tests.", "With spin–orbit coupling a gap in r²SCAN+rVV10 is usually too narrow, so it needn't be nearer the real one than the gap without."], "caution": "Some of these results are doubtful; see the notes after them.", "structure": {"origin_choice": 2, "cell": {"a": 6.753, "c": 13.287}, "sites": [["Ba", "4a", 0, 0.75, 0.125], ["Ca", "4b", 0, 0.25, 0.375], ["Te", "8e", 0, 0.25, 0.1376]], "relaxed_in": "r²SCAN+rVV10", "starting_structure": "a calculated one from the Alexandria database"}, "values": {"sites": {"Ba": {"Vzz_1e21_V_per_m2": 4.34, "asymmetry": 0.0, "Vzz_axis": "along c (towards a neighbouring Te)", "isotope": "137Ba", "quadrupole_coupling_size_MHz": 24.8, "highest_NQR_line_MHz": 12.4}, "Ca": {"Vzz_1e21_V_per_m2": -2.01, "asymmetry": 0.0, "isotope": "43Ca", "quadrupole_coupling_size_MHz": 1.99, "highest_NQR_line_MHz": 0.426}, "Te": {"Vzz_1e21_V_per_m2": 8.79, "asymmetry": 0.88}}}, "ground_state": {"method": "r²SCAN+rVV10", "program": "dft", "energy_above_hull_meV_per_atom": 57, "magnetic_order": "none"}, "notes_on_the_results": {"notes": ["Where the asymmetry is near 1, Vzz's sign and axis say little.", "The remaining notes are on the crystal's structure and ground state.", "Another structure of this formula, one from Alexandria in space group R-3m, lies 31 meV per atom below the crystal."]}, "run_times": {"this_property": ["r²SCAN+rVV10 single point with electric field gradients (8 atoms, 147 k-points): 16 s on 4 vCPUs (AMD EPYC)."]}}